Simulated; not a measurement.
{"property": "adsorption energy", "adsorbate": "N2H4", "adsorbate_name": "hydrazine", "adsorbate_formula": "H4N2", "surface": "bare anatase TiO₂(101)", "series": ["Adsorption of N2H4 on bare oxides, changing the oxide"], "definition": "The energy of the slab with one adsorbate, less those of the relaxed clean slab and the free adsorbate, so that a negative one means binding. It has no zero-point, thermal or spin–orbit term.", "method": "Plane-wave PAW DFT, with a dipole correction and Gaussian smearing of 0.01 eV, extrapolated to none. r²SCAN+rVV10 relaxed the slabs at a cutoff of 570 eV with the Γ point. rev-vdW-DF2, RPBE-D3, HSE06-D3 and ωB97M-V are self-consistent single points on those structures, at 510 eV (570 for ωB97M-V). D3 is the dftd3 library's, with zero damping for RPBE and Becke–Johnson damping for HSE06. The free adsorbate is in a box, at Γ. The DFT code's cutoffs are the middle of a smooth edge, and its single points have its search for lower electronic states. The slab's runs have no spin, and that with the adsorbate was tested for a magnetic state.", "slab": "The slab was cut from the bulk crystal, with 4 corrugated layers, of which the lowest is held. Its back is bare and relaxed. Its cell has 96 O and 48 Ti, and one adsorbate on one side, which is 0.86 per nm².", "search": "The learned potential PET-MAD with D3 proposed poses from 80 starts and 48 further moves. DFT took a few steps in 10 trials, and went on to relax 4. The search was for the whole molecule, and didn't look for its reactions, whose products may lie much lower. Starts were put in contact, so a barrier may lie between the gas and a structure here.", "known_errors": "Against 25 measured energies of small molecules on bare MgO, TiO₂ and ZnO, r²SCAN+rVV10 passed our check. It missed them by 0.12 eV on average (20% of their mean), always binding too strongly, and changes between like cases by 0.08 eV (23%). The other methods' errors in the energies were 9% in rev-vdW-DF2, 17% in RPBE-D3, 24% in HSE06-D3 and 19% in ωB97M-V. In 76 adsorptions of molecules on silicon and, less often, its oxide and nitride, mostly weak ones, the mean differences from our values corrected to CCSD(T) were 8% (0.05 eV) for r²SCAN+rVV10, 10% for rev-vdW-DF2, 12% for ωB97M-V, 15% for RPBE-D3 and 17% for HSE06-D3. In 70 random cases, two searches that were at least as thorough as this one differed by over 0.05 eV in five (by up to 1.2 eV, or about 50%), and in a sixth only one of them found a minimum with the molecule whole. So a lower structure is missed in a few per cent or more. In 25 cases, 1.3 to 2 times the area moved the energy by 0.02 eV on average (1%), and 0.19 at most. In 27 cases on nine crystalline faces, a slab half as thick again moved it by 0.01 eV on average (1%) and 0.08 at most, but on rutile TiO₂(110) the thickness moved it by up to 0.3 eV (12%).", "adsorption_energy_eV": {"r²SCAN+rVV10": -1.46, "rev-vdW-DF2": -1.3, "RPBE-D3": -1.28, "HSE06-D3": -1.43, "ωB97M-V": -1.4}, "agreement": "The 5 functionals agree on the sign. They span 0.18 eV, or 12% of r²SCAN+rVV10's value.", "log10_of_the_desorption_rate_per_s": {"about": "Only an estimate, which takes the binding energy for the barrier. Its prefactor of 1e15 per second is assumed, and could be off by two or three powers of ten. Each 0.1 eV of error in the energy is about another, and r²SCAN+rVV10 mostly binds too strongly, so the true rate is probably higher, and may lie outside the range. A reaction may come first.", "150 °C": {"r²SCAN+rVV10": -2, "range_over_the_functionals": [-2, 0]}, "300 °C": {"r²SCAN+rVV10": 2, "range_over_the_functionals": [2, 4]}}, "in_r²SCAN+rVV10": {"geometry": {"about": "A bond here is a distance within 0.4 Å of the sum of two covalent radii, or 0.3 Å with H.", "binding": "1 of its N is bonded to 1 Ti of the surface. It donates 2 hydrogen bonds.", "bonds_to_the_surface": {"adsorbate N (which had bonds to 2 H and 1 N) to surface Ti (which had bonds to 5 O)": {"ang": [2.22], "bond_index_ICOBI": [0.38]}}, "hydrogen_bonds_ang": [{"adsorbate N–H···O": 2.12}, {"adsorbate N–H···O": 2.12}], "height_of_its_lowest_N_over_the_outermost_O_ang": 1.42, "its_most_changed_bonds_free_and_adsorbed_ang": {"N–N": [[1.434, 1.458]], "N–H": [[1.011, 1.02], [1.011, 1.017], [1.015, 1.02], [1.015, 1.017]]}, "angles_free_and_adsorbed_deg": {"at its bonded N": [[107.2, 107.5, 111.8], [104.4, 106.6, 106.6]]}, "largest_move_in_the_slab_but_for_H_ang": {"Ti": 0.15}, "shortest_distance_to_its_periodic_images_ang": 7.98}, "parts_of_the_energy_eV": {"straining_the_slab": 0.23, "straining_the_adsorbate": 0.13, "joining_the_two_in_those_shapes": -1.82}, "rVV10's_term_within_the_whole_eV": -0.21, "bader_charges_e": {"net_on_the_adsorbate's_atoms": 0.14, "at_its_closest_bonds_before_and_after": {"adsorbate N (which had bonds to 2 H and 1 N)": [-0.69, -0.77], "surface Ti (which had bonds to 5 O)": [2.29, 2.33]}}, "dipole_of_the_free_adsorbate_debye": 1.91, "shift_of_the_vacuum_level_on_adsorption_eV": -0.39, "vibrations": {"about": "Harmonic and unscaled. The slab is fixed but for atoms bonded to the adsorbate (unless 6.5 or more times as heavy as their partner), so some modes are partly the slab's. The zero-point change is with all of it fixed. The adsorbed list has only modes with over 12% of their kinetic energy on the adsorbate. Modes against the surface are rough, and those under 100 cm⁻¹ aren't listed.", "free_per_cm": [3555, 3549, 3451, 3439, 1686, 1671, 1332, 1302, 1119, 990, 799, 427], "adsorbed_per_cm": [3516, 3461, 3444, 3400, 1692, 1620, 1497, 1264, 1151, 1148, 970, 556, 434, 309, 277, 194, 138, 126, 101], "change_of_zero_point_energy_on_adsorption_eV": 0.1}, "other_relaxed_structures": [{"binding": "1 of its N is bonded to 1 Ti of the surface.", "closest_bonds": ["adsorbate N (which had bonds to 2 H and 1 N) to surface Ti (which had bonds to 5 O), 2.25 Å"], "energy_from_the_same_zero_eV": -1.43}], "structure": {"about": "In Å, from the slab's nearest atom, with z along the outward normal.", "cell_ang": [[11.325, 0.0, 0.0], [0.0, 10.247, 0.0], [0.0, 0.0, 30.0]], "adsorbate": ["N -1.88 1.52 1.92", "N -1.89 2.90 1.44", "H -2.68 1.07 1.47", "H -1.08 1.08 1.47", "H -1.10 3.36 1.87", "H -2.70 3.35 1.86"], "nearest_atoms_of_the_slab": ["O 0.00 0.00 0.00", "O -3.78 0.00 0.00", "Ti -1.89 3.46 -0.71", "O -1.89 5.16 0.07", "O -3.81 2.99 -0.64", "O 0.02 2.99 -0.63", "O -1.89 1.57 -1.40", "Ti 0.00 1.17 -1.44", "Ti -3.79 1.17 -1.44", "Ti -3.77 -1.61 -0.87", "Ti -0.01 -1.61 -0.87", "O -1.89 -2.10 -0.63", "O -5.66 5.10 0.02"]}}, "orbital_levels_from_the_vacuum_eV": {"about": "A thin slab's edges differ from a thick crystal's, and may be those of either face. An empty level within 1.2 eV of the vacuum is left out.", "r²SCAN+rVV10": {"clean_slab_over_the_whole_zone": {"highest_filled": -7.73, "lowest_empty": -4.96}, "free_adsorbate": {"highest_filled": -6.03}, "clean_slab_on_the_mesh": {"highest_filled": -7.85, "lowest_empty": -4.96}, "with_the_adsorbate_on_the_mesh": {"highest_filled": -6.25, "lowest_empty": -4.58, "shares_of_those_on_the_adsorbate": [0.88, 0.0]}}, "HSE06": {"clean_slab_over_the_whole_zone": {"highest_filled": -8.46, "lowest_empty": -4.55}, "free_adsorbate": {"highest_filled": -6.9}, "clean_slab_on_the_mesh": {"highest_filled": -8.58, "lowest_empty": -4.55}, "with_the_adsorbate_on_the_mesh": {"highest_filled": -7.01, "lowest_empty": -4.19, "shares_of_those_on_the_adsorbate": [0.88, 0.0]}}}, "runs_below": "They are those on the slab with its adsorbate, and any that ran out of memory. The references' had like inputs, and are left out with their warnings. The first steps were stopped after six on purpose, which the DFT code can call a failure.", "run_times": ["search for poses with the learned potential PET-MAD-S 1.6.0 and D3 (150 atoms): 1,714 s on 16 vCPUs (AMD EPYC).", "r²SCAN+rVV10 first steps from several poses in the DFT code, 3 runs (150 atoms): 212 to 454 s each on 8 vCPUs (AMD EPYC).", "r²SCAN+rVV10 relaxation, 4 runs (150 atoms): 74 to 150 s each on 8 vCPUs (AMD EPYC, Intel Xeon).", "r²SCAN+rVV10 forces at displaced structures, for vibrations, in the DFT code (150 atoms): 1,747 s on 8 vCPUs (AMD EPYC).", "r²SCAN+rVV10 single point, 2 runs (150 atoms): 232 to 335 s each on 8 vCPUs (AMD EPYC).", "rev-vdW-DF2 and RPBE single points (150 atoms): 53 s on 8 vCPUs (AMD EPYC).", "HSE06 single point (150 atoms): 23 s on one H200.", "ωB97M-V single point (150 atoms): 29 s on one H200."]}